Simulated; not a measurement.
{"formula": "La3IrBr3", "space_group": "I4_132", "property": "electric field gradients and quadrupole couplings", "method": {"name": "r²SCAN+rVV10", "program": "our DFT code", "known_error": "In our tests on 74 crystals, 83 quadrupole couplings of various elements lay typically 10% from the measured ones, and within 25% four times in five, though small ones can be far off."}, "notes": ["The gradients are for atoms at rest. Vzz is the tensor's principal value of largest size. A coupling is the size of eQVzz/h, for the isotope's tabulated quadrupole moment Q (Stone, IAEA, INDC(NDS)-0833, 2021). The gradients are calculated with harder PAW data than usual, which can change the gradients at elements other than Ir by about a tenth.", "Spin–orbit coupling is left out, which can move the gradients at and beside Ir. In our tests it moved some heavy elements' by next to nothing, and Bi's in Bi₂Se₃ by over half.", "The gradient at Ir is less sure than the known error says. In our repeats of gradients over 0.3 × 10²¹ V/m² that passed our other checks, our DFT code's and VASP's sizes differed by over a quarter at 17 of 48 sites of Ni and 12 of 44 of Ir, against 4% of all others.", "The remaining notes are on the crystal's structure and ground state.", "A real form can lie above another if it is made at high pressure or temperature. DFT can also misrank two forms, as r²SCAN puts rutile above anatase, and hcp Co above bcc."], "caution": "Some of these results are doubtful; see the notes after them.", "values": {"sites": {"La": {"Vzz_1e21_V_per_m2": -4.34, "asymmetry": 0.97, "isotope": "139La", "quadrupole_coupling_size_MHz": 21.6, "highest_NQR_line_MHz": 4.16}, "Br": {"Vzz_1e21_V_per_m2": 3.89, "asymmetry": 0.36, "isotope": "79Br", "quadrupole_coupling_size_MHz": 29.1, "highest_NQR_line_MHz": 14.8}}}, "structure": {"cell": {"a": 12.114}, "sites": [["La", "24g", 0.125, 0.111, 0.361], ["Ir", "8a", 0.125, 0.125, 0.125], ["Br", "24h", 0.125, 0.3842, 0.8658]], "relaxed_in": "r²SCAN+rVV10", "starting_structure": "a measured one from the Crystallography Open Database"}, "ground_state": {"method": "r²SCAN+rVV10", "program": "our DFT code", "energy_above_hull_meV_per_atom": 6, "magnetic_order": "none"}, "notes_on_the_results": {"notes": ["At Ir, a coarser mesh of k-points changes the gradient by 7%.", "Among the atoms of Ir, Vzz lies along 4 different directions.", "By Löwdin's projections, Ir's d orbitals hold 8.00 electrons, and dxy + dx²−y² − (dxz + dyz)/2 − dz² is −0.03, with z along the axis of Vzz. These counts move charge from anions to cations, so they compare only between sites with like neighbours, and to about 0.03 electron. A positive imbalance makes Vzz more positive, but uneven p orbitals, which aren't counted, often outweigh it.", "At La and Br, a coarser mesh of k-points may change the gradient by up to a quarter, or by 0.04 × 10²¹ V/m² where it is small.", "Where the asymmetry is near 1, Vzz's sign and axis say little.", "The remaining notes are on the crystal's structure and ground state.", "The crystal lies 6 meV per atom above another structure of this formula, one from the Materials Project in space group I4_132 too but with its atoms arranged differently."]}, "run_times": {"this_property": ["Our DFT code, r²SCAN+rVV10 single point with electric field gradients, 2 runs (28 atoms, 800 eV cutoff): 71 s (4×4×4 k-mesh) and 2.6 min (5×5×5 k-mesh) on 16 vCPUs (AMD EPYC).", "Our DFT code, r²SCAN+rVV10 single point (28 atoms, 5×5×5 k-mesh): 53 s on 16 vCPUs (AMD EPYC).", "Together these used 74 vCPU-minutes."]}}